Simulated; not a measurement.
{"formula": "Sr2Fe2OSe2F2", "space_group": "I4/mmm", "property": "surface energy and band edges", "of": {"face": "(1 0 3)", "terminations": ["FeO, with Se at 0.73 Å beneath it as cut", "Se, with F at 0.13 Å beneath it as cut"]}, "method": {"name": "r²SCAN on a slab, with HSE06 for the band edges that are marked so", "program": "dft", "known_error": "Magnets with a gap are untested, and on ten faces of other crystals ionisation energies were on average 0.8 eV too low in r²SCAN and 0.4 eV off in HSE06, and up to 1.7 and 1.1 too low."}, "notes": ["The slab was started in the crystal's magnetic order, and no other was tried at the face.", "The band edges are the crystal's own, and leave out the face's states in the gap, which either side may hold.", "The moments are sizes, for each element's outermost atoms, however deep those lie. Each is within a sphere whose radius is about 0.4 of its atom's shortest bond, so a change in that bond at the face changes the value by that alone.", "The slab's two sides differ, so its energy and stress are their means, and any pair of numbers is in the order of the terminations.", "The slab's atoms weren't shaken in DFT, so any distortion that orders the orbitals at the face may have been missed. In our tests with a U on six faces whose ions have a choice of orbitals, shaking lowered two surface energies, by 12 and 23%.", "The slab is bare and stoichiometric. A learned potential (PET-OMat) chose its cut and starting positions, from which r²SCAN relaxed it, with its middle held. A reconstruction may have been missed.", "The remaining notes are on the crystal's structure and ground state.", "r²SCAN can choose the wrong magnetic order, or give one to a crystal that really has none.", "r²SCAN puts the magnetic metals Cr, Fe and Co too low in energy beside many of their compounds, so this crystal's energy above the hull may be too high."], "caution": "Some of these results are doubtful; see the notes after them.", "structure": {"cell": {"a": 4.069, "c": 18.755}, "sites": [["Sr", "4e", 0, 0, 0.1746], ["Fe", "4c", 0, 0.5, 0], ["O", "2a", 0, 0, 0], ["Se", "4e", 0, 0, 0.4042], ["F", "4d", 0, 0.5, 0.25]], "relaxed_in": "r²SCAN", "starting_structure": "a calculated one from the Materials Project", "slab": {"atoms": 108, "thickness_A": 20.5, "surface_cell": {"a": 8.14, "b": 11.37, "gamma": 79.7}}}, "values": {"mean_surface_energy_J_per_m2": 0.66, "ionisation_energy_eV": [4.25, 3.85], "electron_affinity_eV": [3.61, 3.21], "ionisation_energy_hse06_eV": [5.52, 5.31], "electron_affinity_hse06_eV": [2.49, 2.28], "filled_surface_states_above_valence_top_eV": 0.25, "mean_tensile_surface_stress_averaged_over_directions_N_per_m": 0.9, "outer_atoms_move_out_from_slab_middle_A": [{"O": {"least": -0.18, "greatest": -0.01}, "Fe": -0.34}, {"Se": -0.08}], "moment_within_spheres_of_topmost_atoms_μB": [{"Fe": 2.92}, {"Fe": 3.19}], "their_moment_within_spheres_in_the_crystal_μB": [{"Fe": 3.22}, {"Fe": 3.22}]}, "ground_state": {"method": "r²SCAN", "program": "dft", "energy_above_hull_meV_per_atom": 26, "magnetic_order": "antiferromagnetic"}, "notes_on_the_results": {"notes": ["Those differ slightly, which adds to the error of any difference between the runs, and can by itself fail a check.", "Relaxing moves O atoms by up to 1.0 Å, so the values are of a face that has rearranged, and may no longer end as it was cut.", "The surface stress isn't converged with thickness: a thinner slab gives 1.5 N/m.", "The cut breaks 8.8 Sr–Se (3.23 Å), 4.4 Fe–Se (2.71 Å), 4.4 Sr–F (2.48 Å) and 2.2 Fe–O (2.03 Å) bonds per nm², besides 4.4 Fe–Fe (2.88 Å) and 2.2 Sr–O (3.27 Å) contacts, for the two new faces together.", "Another cut of this face gives 0.66 J/m², as the mean of its two sides.", "The remaining notes are on the crystal's structure and ground state.", "Without a U, the gap in r²SCAN of a compound with moments on an open d shell can be several times too narrow."]}, "run_times": {"this_property": ["The learned potential PET-OMat, first guess at the structure, which DFT may not use (36 atoms): 10 s on 4 vCPUs (AMD EPYC).", "The learned potential PET-OMat, screening and relaxations of candidate slabs, 5 runs: from 46 s (at most 96 atoms, 1 face) to 2.4 min (at most 173 atoms, 4 faces) on 16 vCPUs, summing to 7.6 min.", "r²SCAN single point, 23 runs (spin-polarised): from 25 s (72 atoms, 4 k-points, cell with vacuum) to 14 min (108 atoms, 12 k-points, cell with vacuum) on 16 vCPUs, summing to 1.7 h.", "r²SCAN relaxation in a fixed cell, 10 runs (spin-polarised, cell with vacuum): from 1.7 min (72 atoms, 9 k-points, 6 steps) to 20 min (108 atoms, 9 k-points, 8 steps) on 16 vCPUs, summing to 81 min.", "r²SCAN single point with band energies, 7 runs (spin-polarised): from 8 s (36 atoms, 12 k-points, bands at 1 k-point) to 26 min (108 atoms, 12 k-points, bands at 17 k-points, cell with vacuum) on 16 vCPUs, summing to 88 min.", "HSE06 single point with band energies (36 atoms, 12 k-points, bands at 2 k-points, spin-polarised): 81 s on 32 vCPUs (Intel Xeon).", "HSE06 single point, 5 runs (72 atoms, 4 k-points, spin-polarised, cell with vacuum): 4.0 to 20 min each on 16 vCPUs, summing to 60 min.", "r²SCAN single point (108 atoms, 16 k-points, spin-polarised, cell with vacuum): 35 min on 16 vCPUs (AMD EPYC).", "r²SCAN single point, 3 runs (49 k-points, spin-polarised, cell with vacuum): from 24 min (72 atoms) to 2.2 h (108 atoms) on 32 vCPUs, summing to 4.5 h.", "r²SCAN relaxation in a fixed cell, 2 runs (72 atoms, spin-polarised, cell with vacuum): 35 min (9 k-points, 8 steps) and 93 min (25 k-points, 4 steps) on 16 vCPUs.", "r²SCAN relaxation in a fixed cell (108 atoms, 25 k-points, spin-polarised, cell with vacuum, 5 steps): 85 min on 32 vCPUs (AMD EPYC).", "r²SCAN single point with band energies (108 atoms, 49 k-points, bands at 13 k-points, spin-polarised, cell with vacuum): 4.4 h on 32 vCPUs (Intel Xeon).", "Together these used 463 vCPU-hours.", "These runs were for 6 cuts of its faces together."]}}